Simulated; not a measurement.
{"formula": "K2VSe3", "space_group": "P-1", "property": "effective masses", "method": {"name": "r²SCAN+rVV10 without spin–orbit coupling or phonons, as the bare bands' conductivity masses, averaged over each edge's carriers at 300 K", "program": "The DFT code and BoltzTraP2 26.3.1"}, "notes": ["A carrier's mass is the harmonic mean over directions.", "The distance to the next band is the least at one k-point, among the states within 0.1 eV of the edge.", "The moments are held in their order, which a real crystal may have lost at 300 K. Another order, even of nearly the same energy, can halve or double a heavy mass.", "The remaining notes are on the crystal's structure and ground state.", "Without a U, the gap in r²SCAN+rVV10 of a compound with moments on an open d shell can be several times too narrow.", "r²SCAN+rVV10 can choose the wrong magnetic order, or give one to a crystal that really has none."], "caution": "Some of these results are doubtful; see the notes after them.", "structure": {"cell": {"a": 6.907, "b": 7.275, "c": 8.442, "alpha": 73.62, "beta": 69.58, "gamma": 67.15}, "sites": [["K", "2i", 0.0879, 0.1886, 0.1395], ["K", "2i", 0.3556, 0.5471, 0.3106], ["V", "2i", 0.373, 0.0521, 0.6718], ["Se", "2i", 0.151, 0.3691, 0.722], ["Se", "2i", 0.2743, 0.9336, 0.4866], ["Se", "2i", 0.3889, 0.8196, 0.9153]], "relaxed_in": "r²SCAN+rVV10", "starting_structure": "a calculated one from the Open Quantum Materials Database"}, "values": {"electron_mass_mₑ": 6.2, "electron_masses_by_direction_mₑ": {"at 25° from [1−1−1]": 3.7, "at 14° from [11−1]": 5.6, "at 23° from [1−11]": 29}, "electron_density_of_states_mass_mₑ": 4.8, "effective_density_of_conduction_states_at_300_K_per_cm3": 2.7e+20, "distance_to_the_next_conduction_band_of_its_spin_eV": 0.02, "hole_mass_mₑ": 8.6, "hole_masses_by_direction_mₑ": {"at 2° from a": 3.9, "at 7° from the normal to the ac plane": 18, "at 17° from the normal to the ab plane": 29}, "hole_density_of_states_mass_mₑ": 8.8, "effective_density_of_valence_states_at_300_K_per_cm3": 6.6e+20, "distance_to_the_next_valence_band_of_its_spin_eV": 0.0}, "ground_state": {"method": "r²SCAN+rVV10", "program": "dft", "energy_above_hull_meV_per_atom": 11, "magnetic_order": "antiferromagnetic"}, "notes_on_the_results": {"notes": ["The gap of these bands, 0.86 eV, is well under HSE06's, 2.13, but HSE06 can overstate the gaps of such compounds, so either may be the nearer.", "The magnetic cell is twice as large as the crystal's primitive cell. That folds the bands, so the next band can be the same one, brought from another wavevector."], "on_the_method": {"known_error": "We have no test on magnets or on bands as narrow as its electrons' and holes', whose masses depend strongly on the functional, and whose real carriers often hop as small polarons."}}, "run_times": {"this_property": ["r²SCAN+rVV10 single point with band energies, 5 runs (24 atoms, 60 k-points, spin-polarised): from 32 s (bands at 1 k-point) to 2.5 min (bands at 320 k-points) on 16 vCPUs (AMD EPYC), summing to 8.0 min.", "BoltzTraP2, band interpolation and Boltzmann transport (24 atoms, 12 bands, 268 irreducible k-points): 5 s on 4 vCPUs (AMD EPYC).", "Together these used 2.1 vCPU-hours."]}}